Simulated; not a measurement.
{"formula": "BaSn2VF8", "space_group": "P-1", "property": "effective masses", "method": {"name": "r²SCAN+U without spin–orbit coupling or phonons, as the bare bands' conductivity masses, averaged over each edge's carriers at 300 K", "program": "The DFT code and BoltzTraP2 26.3.1"}, "notes": ["A carrier's mass is the harmonic mean over directions.", "The distance to the next band is the least at one k-point, among the states within 0.1 eV of the edge.", "A density-of-states mass is that of one band with both spins which would hold as many carriers.", "The moments are held in their order, which a real crystal may have lost at 300 K. Another order, even of nearly the same energy, can halve or double a heavy mass.", "Values are capped at 50 mₑ. A heavier mass is only rough, and the interpolation's noise can make it far too light.", "These masses can depend strongly on the U, and with the same U two codes differed by a quarter in one of our tests. Real carriers in such a crystal may hop as small polarons, which are left out.", "Coordinates of k are in the reciprocal axes of the conventional cell.", "The remaining notes are on the crystal's structure and ground state.", "In our tests on five chlorides and bromides, the gap in r²SCAN with a U was up to 1.5 eV too narrow. We have tested no fluoride, whose gap may be several eV too narrow.", "r²SCAN+U can choose the wrong magnetic order, or give one to a crystal that really has none."], "caution": "Some of these results are doubtful; see the notes after them.", "values": {"electron_mass_mₑ": 0.79, "electron_masses_by_direction_mₑ": {"at 8° from the normal to the ab plane": 0.36, "at 8° from [1−10]": 1.6, "at 13° from [110]": 2.5}, "electron_density_of_states_mass_mₑ": 0.8, "effective_density_of_conduction_states_at_300_K_per_cm3": 1.8e+19, "conduction_bottom_at": "Γ", "distance_to_the_next_conduction_band_of_its_spin_eV": 1.98, "distance_to_the_conduction_bottom_of_the_other_spin_eV": 0.03, "hole_mass_mₑ": "over 50", "hole_masses_by_direction_mₑ": {"at 17° from [1−10]": "over 50", "at 12° from [110]": "over 50", "at 13° from c": "over 50"}, "hole_density_of_states_mass_mₑ": 21, "effective_density_of_valence_states_at_300_K_per_cm3": 2.5e+21, "valence_top_at": "zone-boundary point k = (0, 0.5, 0.5)", "distance_to_the_next_valence_band_of_its_spin_eV": 0.0, "distance_to_the_valence_top_of_the_other_spin_eV": 1.6}, "structure": {"cell": {"a": 4.917, "b": 5.53, "c": 7.271, "alpha": 85.18, "beta": 91.17, "gamma": 84.99}, "sites": [["Ba", "1a", 0, 0, 0], ["Sn", "2i", 0.4878, 0.454, 0.7175], ["V", "1b", 0, 0, 0.5], ["F", "2i", 0.1307, 0.7343, 0.7212], ["F", "2i", 0.1537, 0.2547, 0.6653], ["F", "2i", 0.3159, 0.9301, 0.3205], ["F", "2i", 0.4365, 0.2759, 0.9789]], "relaxed_in": "r²SCAN+U (U = 1 eV on V)", "starting_structure": "a calculated one from the Alexandria database"}, "ground_state": {"method": "r²SCAN+U", "program": "dft", "energy_above_hull_meV_per_atom": 88, "magnetic_order": "ferromagnetic", "kind_of_order_is_decided_in_this_method": false}, "notes_on_the_results": {"notes": ["Holes, whose edge lies at the zone-boundary point k = (0, 0.5, 0.5): 66 mₑ at 17° from [1−10], 81 at 12° from [110] and 120 at 13° from c, with a harmonic mean of 84. Their density-of-states mass, that of one band with both spins which would hold as many carriers as all their valleys do, is 21.5 mₑ. At the edge's own wavevector, the next band of its spin lies 0.06 eV lower. Among the states within 0.1 eV of the edge, that vertical distance falls to zero. The other spin's edge lies about 1.60 eV lower.", "HSE06 puts the valence top at zone-boundary point k = (0.5, 0, 0), so the holes' masses may differ from these.", "The gap of these bands, 1.19 eV, is well under HSE06's, 1.99, but HSE06 can overstate the gaps of such compounds, so either may be the nearer.", "The remaining notes are on the crystal's structure and ground state.", "The magnetic order is undecided, since the lowest states are too close to rank with confidence."], "on_the_method": {"known_error": "We have no test on magnets or on bands as narrow as its holes', whose masses depend strongly on the functional and the U, and whose real carriers often hop as small polarons."}}, "run_times": {"this_property": ["r²SCAN+U single point with band energies, 5 runs (12 atoms, 224 k-points, spin-polarised): from 26 s (bands at 266 k-points) to 35 s (bands at 136 k-points) on 16 vCPUs (AMD EPYC), summing to 2.6 min.", "BoltzTraP2, band interpolation and Boltzmann transport (12 atoms, 5 bands, 664 irreducible k-points): 10 s on 4 vCPUs (AMD EPYC).", "Together these used 42 vCPU-minutes."]}}